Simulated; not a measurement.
{"formula": "HfAl2", "space_group": "P6_3/mmc", "property": "pair of antisites", "of": {"defect": "Al and Hf on each other's sites", "charge": 0}, "method": {"name": "r²SCAN supercell, relaxed in a fixed cell", "program": "dft", "known_error": "It wasn't checked against measurement; in our tests larger cells changed it by up to 0.52 eV, and may change it by more where the two atoms aren't neighbours or leave their sites."}, "notes": ["Two nearby atoms of unlike elements, from among Al and Hf, were exchanged in a supercell of 48 atoms that repeats every 10.1 Å, and all atoms were relaxed in the fixed cell.", "An element's sites are numbered in the order in which the structure lists them.", "The values leave out spin–orbit coupling."], "caution": "The crystal's structure or ground state is in some doubt; see the notes after the results.", "structure": {"cell": {"a": 5.232, "c": 8.645}, "sites": [["Hf", "4f", "1/3", "2/3", 0.0643], ["Al", "2a", 0, 0, 0], ["Al", "6h", 0.8292, 0.6584, 0.25]], "relaxed_in": "r²SCAN", "starting_structure": "a calculated one from the Materials Project"}, "values": {"energy_to_exchange_two_nearby_atoms_eV": 2.81}, "ground_state": {"method": "r²SCAN", "program": "dft", "energy_above_hull_meV_per_atom": 0, "magnetic_order": "none"}, "notes_on_the_results": {"notes": ["The cheapest pair is Al1–Hf (3.07 Å), whose exchange takes 2.81 eV.", "The mean distance to the atoms that were nearest to each site goes from 2.66 to 2.72 Å with Hf on Al1's site (6 Al) and from 3.11 to 3.14 Å with Al on Hf's site (5 Hf and 11 Al, which end at 2.89 to 3.35 Å).", "A learned potential (PET-OMat) gave DFT its first guesses, and found no other low minimum by pushing the atoms around this pair, leaving aside any in which it goes back. Also relaxed: Al2–Hf (3.09 Å), 0.76 eV higher; Al2–Hf (3.07 Å), 0.77 eV higher. That comparison is only on the relaxation's coarser k-points.", "The remaining notes are on the crystal's structure and ground state.", "Learned potentials relaxed some other structures of this formula and put them higher, and DFT didn't calculate them, so one may still be lower."]}, "run_times": {"this_property": ["The learned potential PET-OMat, relaxations of a supercell with an antisite pair (48 atoms, 3 defect positions): 25 s on 16 vCPUs (AMD EPYC).", "r²SCAN relaxation in a fixed cell, 4 runs (48 atoms, 3×3×3 k-mesh): from 41 s (7 steps) to 62 s (6 steps) on 16 vCPUs (AMD EPYC), summing to 3.6 min.", "r²SCAN single point, 2 runs (12 atoms): 11 s (108 k-points) and 39 s (864 k-points) on 4 vCPUs (AMD EPYC).", "r²SCAN single point (48 atoms, 6×6×6 k-mesh): 2.6 min on 16 vCPUs (AMD EPYC).", "Together these used 1.8 vCPU-hours.", "Its runs, timed or not, include those on the perfect crystal."]}}